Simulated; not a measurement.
{"formula": "Hf2Te3", "space_group": "P2_1/m", "property": "Bader charges", "method": {"name": "r²SCAN+rVV10, with Bader's analysis of the density", "program": "our DFT code", "known_error": "In our tests on over 100 crystals, our DFT code's and VASP's mean charges of an element differed by 0.01 e in the median, and by about 0.3 e at most, in perchlorates, where our DFT code's match a calculation with all the electrons."}, "notes": ["Sites are numbered by element in the order of the structure's list, and are given only where an element's atoms differ by 0.05 e or more.", "A Bader charge is not an oxidation state: in a salt it's usually smaller, and in an alloy it also counts how the atoms share the space.", "Our own script averages the atoms' charges, and gives any maximum of the density on a bond between two like atoms of a non-metal or metalloid to those atoms.", "Electrons between the atoms, as in an electride, count as an atom's unless the density has a maximum there.", "The values leave out spin–orbit coupling."], "caution": "The crystal's structure or ground state is in some doubt; see the notes after the results.", "values": {"mean_charges_e": {"Hf": 1.56, "Te": -1.04}, "charges_of_unlike_sites_e": {"Hf1": 1.62, "Hf2": 1.5, "Te1": -1.06, "Te2": -0.95, "Te3": -1.1}, "mean_basin_volumes_Å3": {"Hf": 15.7, "Te": 35.9}}, "structure": {"cell": {"a": 7.24, "b": 3.987, "c": 9.955, "beta": 104.49}, "sites": [["Hf", "2e", 0.1348, 0.25, 0.1583], ["Hf", "2e", 0.2893, 0.25, 0.4944], ["Te", "2e", 0.53, 0.25, 0.3098], ["Te", "2e", 0.744, 0.25, 0.0068], ["Te", "2e", 0.9798, 0.25, 0.6586]], "relaxed_in": "r²SCAN+rVV10", "starting_structure": "a calculated one from the Alexandria database"}, "ground_state": {"method": "r²SCAN+rVV10", "program": "our DFT code", "energy_above_hull_meV_per_atom": 9, "magnetic_order": "none"}, "notes_on_the_results": {"notes": ["The remaining notes are on the crystal's structure and ground state.", "The ground state's bands, in r²SCAN+rVV10, touch or overlap only slightly, and that functional can close a real gap."]}, "run_times": {"this_property": ["Our DFT code, r²SCAN+rVV10 single point with Bader charges (10 atoms, 320 k-points): 25 s on 16 vCPUs (AMD EPYC)."]}}